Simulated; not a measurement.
{"formula": "Ca4Rh3C5", "space_group": "C2/m", "property": "optical response and colour of a metal", "method": {"name": "r²SCAN", "program": "dft", "known_error": "In our tests on 21 metals, its reflectance near 633 nm missed the measured one by 4 percentage points in the median, but by 19 to 28 in copper, TiN and AuAl₂, and in an earlier test by 38 in VN."}, "notes": ["The spectrum is that of independent particles, without local fields or spin–orbit coupling. The free electrons' damping isn't calculated, but taken as 0.1 eV. The transitions between bands are smeared by 0.1 eV, and their lifetimes, which would smooth peaks and dips, are left out.", "A reflectance is a flat surface's at normal incidence, and the colour is that of its mirror reflection in daylight. They and ε are means over polarisations. The film is free-standing and has that mean ε, and the sunlight is AM1.5G. The sphere is far smaller than the wavelength, and a value for a range is a mean over photon energy.", "The lowest plasmon is taken as the first energy at which ε₁ rises through zero with an ε₂ under 2, or under 5 if that zero is sharp. The strongest peak of energy loss can lie far higher. Over 8 eV ε₁ often grazes zero, so the plasmon can be many eV wide, and another zero could have counted. Its energy hasn't been tested against measurement."], "structure": {"cell": {"a": 11.435, "b": 3.871, "c": 10.09, "beta": 114.55}, "sites": [["Ca", "4i", 0.1011, 0, 0.3999], ["Ca", "4i", 0.2555, 0, 0.8358], ["Rh", "2a", 0, 0, 0], ["Rh", "4i", 0.4538, 0, 0.1688], ["C", "2b", 0, 0.5, 0], ["C", "4i", 0.3211, 0, 0.3956], ["C", "4i", 0.3887, 0, 0.3211]], "relaxed_in": "r²SCAN", "starting_structure": "a calculated one from the Alexandria database"}, "values": {"unscreened_plasma_energy_of_free_electrons_eV": 2.22, "least_unscreened_plasma_energy_over_polarisations_eV": 0.41, "polarisation_of_plasmon_and_onset": "in the direction in which the crystal conducts best", "lowest_plasmon_eV": 11.93, "interband_onset_eV": null, "reflectance_percent": {"450 nm": 37, "550 nm": 37, "633 nm": 41, "650 nm": 43}, "permittivity_at_633_nm": {"ε1": 2.8, "ε2": 7.3}, "interband_ε2": {"0.5 eV": 18, "0.75 eV": 22, "1 eV": 13, "1.25 eV": 9.0, "1.5 eV": 10, "2 eV": 7.0, "3 eV": 9.5, "5 eV": 4.5}, "colour_CIELAB": {"L*": 68, "a*": 1, "b*": 0, "C*": 1}, "sunlight_absorbed_by_an_opaque_piece_percent": 58, "daylight_through_a_10_nm_film_percent": 47, "width_of_hyperbolic_range_eV": 0.22, "absorption_of_a_small_sphere_in_water_um2_per_um3": {"400 to 700 nm": 20, "700 to 1350 nm": 6.2}, "mean_interband_ε2_from_800_to_2500_nm": 14}, "ground_state": {"method": "r²SCAN", "program": "dft", "energy_above_hull_meV_per_atom": 38, "magnetic_order": "none"}, "notes_on_the_results": {"notes": ["The free electrons' plasma energy is 2.22 eV (3.5 along b, 1.5 along c and 0.4 perpendicular to the bc plane). The plasmon is given for light polarised in the direction in which the crystal conducts best. That polarisation's ε₁ first rises through zero at 1.46 eV, but with an ε₂ of 9.3 that is too damped to count as a plasmon. The lowest zero that is sharp, or has little loss, is the plasmon at 11.93 eV.", "Up to 8 eV, the mean ε₂ of the transitions between bands has local peaks of 24 at 0.7 eV, 12 at 1.6 eV and 9.7 at 2.9 eV. For light polarised in the direction in which the crystal conducts best, the ε₂ of the transitions between bands is already over 1 at 0.3 eV, the lowest energy that is looked at, so no onset is given. A clear window, in which it stays under 1 just above the plasmon, is looked for only where the plasmon lies under 5 eV.", "At 633 nm, by axis, ε is −4.5 + 7.8i along b, 2.5 + 11i at 13° from c and 10 + 3.5i at 38° from a. Depending on the polarisation, the reflectance runs from 29 to 54%, a contrast of 25 points.", "The absorption of a small sphere of it in water has no strong, clear peak between 0.5 and 5 eV, but rises to 56 μm² per μm³ by 5 eV. The sphere's plasmon needs ε₁ near −3.5 and a small ε₂.", "From 0.96 eV to 1.18 eV the crystal is hyperbolic: ε₁ is negative for one polarisation and positive for another, and in both larger in size than ε₂. The loss matters least at 1.12 eV, where ε is −14 + 11i along b and 8.6 + 3.0i at 57° from a. Its lower end is set by the negative ε₁, and just beyond it ε is −21 + 22i along b. Its upper end is set by the positive ε₁, and just beyond it ε is 11 + 11i at 12° from a."]}, "run_times": {"this_property": ["r²SCAN single point with independent-particle optics (12 atoms, 288 k-points, 144-point k-mesh for the optics, 152 bands, k·p interpolation between the k-points): 29 s on 16 vCPUs (AMD EPYC)."]}}